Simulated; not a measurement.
{"step": "(MeCp)* → cyclo[C(CH2)CHCHCHCH]* + H*", "abbreviations": {"MeCp": "methylcyclopentadienyl, C6H7"}, "face": "Pt(111)", "about": "Part of a network of reactions for the thermal atomic layer deposition of Pt on itself. The slab was cut from the crystal at rev-vdW-DF2's lattice (a = 3.954 Å), and is 6.8 Å thick, with its lowest 50% of atoms held. In rev-vdW-DF2's tests of this slab with Cl, CO and an adatom, a finer k-mesh than the energies' moved an energy of adsorption by up to 0.02 eV (1.5%), a wider cell (where the site was the same) by 0.03 eV (1.7%), and more held layers by 0.04 eV (2.7%), where the percentages are of those energies' mean size.", "method": "Plane-wave PAW DFT in our DFT code. rev-vdW-DF2 made the structures and vibrations, from starts that learned potentials proposed, and r²SCAN+rVV10, optB88-vdW and RPBE are single points on those structures. optB88-vdW is close kin to rev-vdW-DF2, so their agreement shows little, and RPBE has no dispersion, so it binds large fragments too weakly. A star marks what is adsorbed. Each fragment is alone in its cell on a clean face, where a film that grows is crowded and rough. Energies are electronic, with no zero-point energy unless they say so. The slab is Pt76, with its lowest 38 atoms held, in a cell of 1.29 nm² by 25 Å, with a dipole correction. Its k-mesh is 2×2 shifted for structures and 3×3 shifted for energies, which are extrapolated from a Gaussian smearing of 0.2 eV. Each energy had a search for lower electronic states. rev-vdW-DF2's also tested for a magnet, and the other methods have spin only where it found one. Wavenumbers are with the slab held still, so by the reduced mass the stretch of a bond to one of its atoms is too low, by up to about half where that atom is much the lighter. Reactants and products are each at their lowest found, and apart, from runs that aren't among those timed here. Atoms count as bonded within 1.22 times the sum of their covalent radii plus 0.1 Å, and hollows of different stacking aren't told apart.", "search": "The learned potential PET-MAD began 18 scans and 40 guesses with the bonds half made, and refined the lowest, which it also tried at 24 other places. Another learned potential climbed from 32 copies of the lowest tops. DFT tried 3 of the lowest paths, and a lower one may exist. Moves between sites and conformers are taken to be faster than the step. One calculator jumped between all these structures, which is the likely cause of any warning on its trajectory's energy.", "known_errors": ["Against 15 barriers of small molecules on Ru, Rh, Ir and NiAl, derived from measurements (three are those of functionals that match molecular beams, one of them RPBE), the mean absolute error was 0.41 eV (46% of the mean size) in rev-vdW-DF2, 0.50 (55%) in r²SCAN+rVV10, 0.35 (39%) in optB88-vdW and 0.16 (18%) in RPBE. On average rev-vdW-DF2 put the 7 from the gas 0.56 eV (77%) too low, the 5 splittings on the surface 0.29 eV (31%) too low and the 3 recombinations 0.28 eV (22%) too high. In rev-vdW-DF2, 29 differences between them of over 0.2 eV (0.87 on average) were 58% off, and 86% had the right sign. So rev-vdW-DF2 missed our pass mark (0.2 eV and 25%, with differences under 50% off and 85% right in sign). RPBE met it. Trends between faces are barely tested. No measured case had a halogen, a precursor or a large ligand, or was on Mo or a silicide.", "A random 162 steps were searched again on PET-MAD alone, about three times as hard and from another seed. In rev-vdW-DF2 its top was over 0.1 eV lower (about 14% of a typical barrier) in 24, and that much higher in 11. Only 10 of the lower ones were converged saddles that lead to the products, and those were at most 0.5 eV lower.", "As a test of the program alone, VASP made r²SCAN+rVV10 single points on the same structures for 1099 steps of smaller fragments without spin. Its barriers differed from our DFT code's by a mean 0.004 eV (0.6% of their mean size), and by at most 0.03."], "outcome": "The top is a saddle that was converged on DFT's forces, with a negative curvature along its mode. DFT relaxations from its two sides gave the structures before and after it. Those could stop at 0.05 eV/Å, so either may be a shelf and no true minimum.", "top_above_the_reactants_eV": {"rev-vdW-DF2": 0.77, "r²SCAN+rVV10": 0.73, "optB88-vdW": 0.86, "RPBE": 0.94, "range": "0.21 eV, 25% of their mean size (0.13 eV without RPBE)"}, "reaction_energy_eV": {"rev-vdW-DF2": -0.33, "r²SCAN+rVV10": -0.47, "optB88-vdW": -0.24, "RPBE": -0.11, "range": "0.36 eV, 125% of their mean size (0.23 eV without RPBE)", "signs": "agree"}, "rates": {"about": "By transition-state theory, at kT/h over the highest in free energy of the top and the two sides, with no tunnelling, diffusion or count of equivalent paths. Where two fragments meet, a constant is per site, and is to be multiplied by both coverages. The adsorbate's atoms vibrate harmonically on a rigid slab, with imaginary modes and those under 50 cm⁻¹ raised to that, which understates the entropy of what is loosely bound.", "°C": [200, 300, 400], "forward": {"rev-vdW-DF2_zero_point_change_to_the_top_eV": -0.15, "rev-vdW-DF2_prefactor_over_the_top_at_300_°C_per_s": "1.2e+13", "log10_rate_constant_per_s": {"rev-vdW-DF2": [6.5, 7.7, 8.6], "r²SCAN+rVV10": [6.9, 8.0, 8.8], "optB88-vdW": [5.5, 6.9, 7.9], "RPBE": [4.6, 6.1, 7.2], "range": [2.3, 1.9, 1.6], "range_without_RPBE": [1.4, 1.1, 0.9]}}, "backward": {"rev-vdW-DF2_zero_point_change_to_the_top_eV": 0.0, "rev-vdW-DF2_prefactor_over_the_top_at_300_°C_per_s": "2.4e+13", "log10_rate_constant_per_s": {"rev-vdW-DF2": [1.7, 3.8, 5.2], "r²SCAN+rVV10": [0.5, 2.8, 4.4], "optB88-vdW": [1.6, 3.7, 5.2], "RPBE": [2.0, 4.1, 5.5], "range": [1.5, 1.3, 1.1], "range_without_RPBE": [1.2, 1.0, 0.8]}}}, "in_rev-vdW-DF2": {"apart": {"(MeCp)*": "C to 1 Pt (×5)", "cyclo[C(CH2)CHCHCHCH]*": "C to 1 Pt (×5)", "H*": "H to 3 Pt"}, "along_the_path": {"before": {"eV_against_the_top_on_the_structures_mesh": -0.75, "parting_C1–H2_Å": 1.1, "bonded": "C to 1 Pt (×5)"}, "top": {"eV_against_the_top_on_the_structures_mesh": 0.0, "parting_C1–H2_Å": 1.46, "bonded": "C to 1 Pt (×5); H to 1 Pt"}, "after": {"eV_against_the_top_on_the_structures_mesh": -0.84, "parting_C1–H2_Å": 2.46, "bonded": "C to 1 Pt (×5); H to 2 Pt"}}, "at_the_top": {"bonds_to_the_slab_Å": {"C1–Pt(s)": [2.33], "H2–Pt(s)": [1.63], "C6–Pt(s)": [2.12], "C8–Pt(s)": [2.22], "C10–Pt(s)": [2.22], "C12–Pt(s)": [2.12]}, "own_bonds_Å": {"C1–C5": 1.46, "C5–C6": 1.46, "C6–C8": 1.49, "C8–C10": 1.43, "C5–C12": 1.46, "C10–C12": 1.49}, "bader_charge_e": 0.26, "bader_charges_e": {"C1": -0.07, "C5": -0.02, "C6": -0.05, "C8": -0.05, "C10": -0.05, "C12": -0.05}, "work_function_eV": {"clean": 5.95, "with_it": 4.62}, "d_band_centre_of_the_bonded_atoms_when_clean_eV": -2.18, "largest_move_of_a_slab_atom_Å": 0.2, "wavenumbers_cm-1": "822i 64 130 142 217 284 311 346 377 477 590 608 666 757 797 805 841 851 887 894 950 955 1039 1056 1102 1149 1210 1267 1306 1320 1374 1416 1930 2963 3051 3051 3069 3098 3109", "structure_Å": "C1 0.00 0.00 2.42; H2 -0.25 1.17 1.59; H3 -1.00 -0.26 2.78; H4 0.49 0.74 3.07; C5 0.87 -1.15 2.15; C6 2.33 -1.12 2.09; H7 2.89 -0.32 2.59; C8 2.79 -2.53 2.19; H9 3.76 -2.79 2.61; C10 1.64 -3.39 2.19; H11 1.61 -4.39 2.61; C12 0.42 -2.54 2.09; H13 -0.50 -2.84 2.59; Pt(s) -0.31 0.41 0.15; Pt(s) 2.38 -0.67 0.02; Pt(s) 2.62 -3.50 0.20; Pt(s) -0.02 -2.47 0.02"}}, "run_times": ["a search for a fragment's poses with the learned potential PET-MAD (89 atoms): 804 s on 16 vCPUs (Intel Xeon).", "a search for a step's saddles with the learned potential PET-MAD (89 atoms): 1,396 s on 16 vCPUs (Intel Xeon).", "rev-vdW-DF2 search for a saddle and its ends in our DFT code, with the learned potential PET-MAD choosing the steps, 2 runs (89 atoms): 758 to 1,003 s each on 16 vCPUs (AMD EPYC).", "rev-vdW-DF2 relaxation of a slab in our DFT code (76 atoms): 85 s on 16 vCPUs (Intel Xeon).", "rev-vdW-DF2 single point on a slab in our DFT code, with a search for lower electronic states, 3 runs (76 to 89 atoms): 26 to 492 s each on 16 vCPUs (AMD EPYC).", "r²SCAN+rVV10 single point on a slab in our DFT code, with a search for lower electronic states, 2 runs (76 to 89 atoms): 201 to 610 s each on 16 vCPUs (AMD EPYC, Intel Xeon).", "optB88-vdW single point on a slab in our DFT code, with a search for lower electronic states, 2 runs (76 to 89 atoms): 106 to 214 s each on 16 vCPUs (AMD EPYC, Intel Xeon).", "RPBE single point on a slab in our DFT code, with a search for lower electronic states, 2 runs (76 to 89 atoms): 88 to 244 s each on 16 vCPUs (Intel Xeon).", "searches for saddles and their ends with a learned potential, and not DFT (89 atoms): 16 s on one shared H100.", "rev-vdW-DF2 force constants of an adsorbate by finite differences in our DFT code, 3 runs (89 atoms): 809 to 1,108 s each on 16 vCPUs (AMD EPYC, Intel Xeon)."]}